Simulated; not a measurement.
{"material": "P6/mmm SrAg₅(10-10) on Im-3m Cr(100)", "family": "joints between two conductors", "design": {"substrate": "Cr", "film": "SrAg5", "fit": 1}, "method": "One abrupt interface between two stoichiometric slabs in vacuum, at 0 K, with the film strained to the substrate. Indices are on the axes of each space group's standard setting. Each crystal was relaxed beforehand in r²SCAN+rVV10 in VASP. The learned potential PET-MAD ranked its faces and endings, and with D3 chose the arrangement, and but for magnetic metals and some other magnets set the film's thinning and inner displacements and each slab's far face, which DFT holds as they are. r²SCAN+rVV10 in our DFT code (PAW, 480 eV, dipole correction) relaxed up to 6 Å on each side of the interface, and the same atoms of each slab alone, for up to three pairs of endings. The values are those of the pair with the highest work of separation less the cost of its two cuts, which is the potential's less what the bare slabs gain in DFT.", "check_against_measurements": {"summary": "The works were compared with published values for 30 pairs. The 6 pairs of solid elements, whose values rest on estimated surface energies, were 0.27 J/m² off (root mean square), but the 24 of a metal on a carbide, nitride or boride, mostly measured as liquid drops and then raised by 28% (the median by which the solid metals' calculated surface energies exceed their liquids' measured surface tensions), were 1.3 J/m² too high on average, and their differences hardly beat predicting none (1.15 against 1.26 J/m²). The work functions of 41 faces, nearly all of elements, were 0.31 eV off, and 0.11 eV too low on average. Works between other compounds, and the distance, are unchecked. About a fifth of the library was added after this comparison: most of its magnets, ordered alloys and semimetals, every crystal of over 24 atoms, and those with Pr, Nd or a noble gas.", "properties": {"work of separation": {"bar": "missed, with an error in a change of 1.18 J/m², against a bar of 0.45 and 1.44 for predicting no change", "least_change_taken_as_resolved": "1.45 J/m²"}, "contact potential": {"bar": "missed, with an error in a change of 0.41 eV, against a bar of 0.30 and 0.82 for predicting no change", "least_change_taken_as_resolved": "0.45 eV"}}}, "warnings": ["r²SCAN makes chromium's moments several times too large, and its real order is a spin-density wave, so these values needn't be real chromium's.", "Chromium's calculated lattice constant is 2.3% over the measured one, so the strains aren't real chromium's.", "Nothing tests how far the two crystals would react in time, or whether this interface could be grown. Other faces, endings or oxygen contents can give very different values."], "caution": "Some of these results are doubtful; see the notes after them.", "substrate": {"formula": "Cr", "space_group": "Im-3m", "lattice_lengths_A": [2.951, 2.951, 2.951], "face": "(100)", "cells_in_the_ending": 1, "outer_planes_before_relaxing": "Cr, Cr at 1.5 Å, Cr at 3.0 Å", "space_group_note": "The group is that without the spins. The cell was relaxed in a magnetic order of lower symmetry.", "bare_work_function_eV": 3.82}, "film": {"formula": "SrAg5", "space_group": "P6/mmm", "lattice_lengths_A": [5.697, 5.697, 4.548], "face": "(10-10)", "cells_in_the_ending": 1, "outer_planes_before_relaxing": "Ag, Ag₂ at 0.8 Å, Ag at 1.6 Å", "on_the_relaxed_bare_face": "each element's outermost atom lies at a depth of 0.0 Å for Ag and 3.1 Å for Sr", "note": "The lattice lengths are the unstrained crystal's, and the bare levels the strained film's.", "bare_work_function_eV": 4.18}, "fit": "2 cells of SrAg₅(10-10) on 6 of Cr(100), with [1-210] along [010], in 52.2 Å² and 84 atoms; the film is strained by +3.6% and −2.7% in the plane and +0.3% along its normal", "values": {"work_of_separation_J_per_m2": 2.01, "shortest_distance_across_A": 2.66, "contact_potential_eV": 0.36}, "standard_errors": {}, "definitions": {"work_of_separation_J_per_m2": "The energy to part the interface into two relaxed slabs, with the film still strained.", "shortest_distance_across_A": "The shortest distance between an atom of the substrate and one of the film.", "contact_potential_eV": "The film's work function less the substrate's, on the bare faces that join."}, "search": ["the learned potential PET-MAD, with D3's dispersion, relaxed 32 placings of 2 pairs of endings, and has a work of separation of 2.56 J/m² for this one", "Cr ends, before relaxing and in one cell of its face, in Cr, Cr at 1.5 Å, Cr at 3.0 Å", "SrAg₅ ends, before relaxing and in one cell of its face, in Ag, Ag₂ at 0.8 Å, Ag at 1.6 Å", "the potential has no spin, and was given V in place of Cr", "in the search, magnetic Cr kept its bulk's structure throughout"], "other_endings": ["in the same DFT with SrAg₅ ending in SrAg, Ag at 1.6 Å, Ag₂ at 2.5 Å, which ranks 0.36 J/m² behind: contact potential −0.67 eV and work of separation 1.66 J/m², with a bare work function of 3.16 eV for SrAg₅ and Ag–Cr nearest across (its joined cell's furthest atom, of Ag, moved 2.00 Å; less sure, for a rearranged joined cell and the start of a reaction or of mixing)"], "bonding": "shortest distance across 2.66 Å (Ag–Cr, the film's atom first); contacts within 1.17 times their covalent radii and 0.7 Å of both atoms' shortest: Ag–Cr 28.7 per nm² at 2.66–3.19 Å", "magnetism": ["bulk Cr is antiferromagnetic, with 2.7 µB on Cr, which came lowest from 3 collinear starts in VASP's r²SCAN before it was relaxed, by 293 meV for each magnetic atom; longer and non-collinear orders weren't tried, and the real crystal's may differ", "in our DFT code's spheres, which differ from VASP's, its magnetic atoms nearest the interface have 3.1 µB on Cr, against 3.3 µB on Cr at the bare face; inside the slab they have 2.5 µB on Cr", "Cr's cells are counted as magnetic ones, and its slab's moments needn't cancel", "with spins started as in the bulk, the joined cell has −0.9 µB, and its parts 0.0"], "moments_of_the_structures_atoms_bohr_magnetons": [-3.28, 2.66, -2.49, 2.52, -2.51, 2.49, -2.61, 3.13, -3.28, 2.65, -2.48, 2.52, -2.5, 2.53, -2.61, 3.1, -3.28, 2.65, -2.49, 2.52, -2.51, 2.53, -2.6, 3.08, -3.28, 2.66, -2.48, 2.52, -2.51, 2.49, -2.56, 3.13, -3.28, 2.65, -2.48, 2.52, -2.51, 2.53, -2.61, 3.09, -3.28, 2.65, -2.48, 2.52, -2.51, 2.53, -2.54, 3.08, 0.0, -0.0, -0.0, -0.0, -0.0, -0.0, -0.0, -0.0, -0.0, -0.0, -0.0, 0.0, 0.0, -0.0, 0.01, 0.01, 0.01, 0.04, 0.0, -0.0, -0.0, -0.0, -0.0, 0.0, 0.0, -0.0, 0.0, -0.0, -0.0, 0.0, -0.0, -0.0, 0.04, 0.01, 0.01, 0.05], "structure": {"cell_A": [[5.902, 0.0, 0.0], [0.0, 8.852, 0.0], [0.0, 0.0, 38.4]], "symbols": "Cr Cr Cr Cr Cr Cr Cr Cr Cr Cr Cr Cr Cr Cr Cr Cr Cr Cr Cr Cr Cr Cr Cr Cr Cr Cr Cr Cr Cr Cr Cr Cr Cr Cr Cr Cr Cr Cr Cr Cr Cr Cr Cr Cr Cr Cr Cr Cr Sr Ag Ag Ag Ag Ag Sr Ag Ag Ag Ag Ag Sr Ag Ag Ag Ag Ag Sr Ag Ag Ag Ag Ag Sr Ag Ag Ag Ag Ag Sr Ag Ag Ag Ag Ag", "substrate_atoms": 48, "positions_from_the_learned_potential_A": [[1.48, 1.48, 6.62], [0.0, 0.0, 8.1], [1.48, 1.48, 9.57], [0.0, 0.0, 11.05], [1.48, 1.48, 12.52], [0.0, 0.0, 14.0], [1.48, 1.48, 15.47], [0.0, 0.0, 16.95], [1.48, 4.43, 6.62], [0.0, 2.95, 8.1], [1.48, 4.43, 9.57], [0.0, 2.95, 11.05], [1.48, 4.43, 12.52], [0.0, 2.95, 14.0], [1.48, 4.43, 15.47], [0.0, 2.95, 16.95], [1.48, 7.38, 6.62], [0.0, 5.9, 8.1], [1.48, 7.38, 9.57], [0.0, 5.9, 11.05], [1.48, 7.38, 12.52], [0.0, 5.9, 14.0], [1.48, 7.38, 15.47], [0.0, 5.9, 16.95], [4.43, 1.48, 6.62], [2.95, 0.0, 8.1], [4.43, 1.48, 9.57], [2.95, 0.0, 11.05], [4.43, 1.48, 12.52], [2.95, 0.0, 14.0], [4.43, 1.48, 15.47], [2.95, 0.0, 16.95], [4.43, 4.43, 6.62], [2.95, 2.95, 8.1], [4.43, 4.43, 9.57], [2.95, 2.95, 11.05], [4.43, 4.43, 12.52], [2.95, 2.95, 14.0], [4.43, 4.43, 15.47], [2.95, 2.95, 16.95], [4.43, 7.38, 6.62], [2.95, 5.9, 8.1], [4.43, 7.38, 9.57], [2.95, 5.9, 11.05], [4.43, 7.38, 12.52], [2.95, 5.9, 14.0], [4.43, 7.38, 15.47], [2.95, 5.9, 16.95], [1.5, 0.01, 31.67], [4.44, 2.22, 31.78], [4.45, 0.01, 30.14], [0.02, 2.22, 29.35], [2.96, 2.22, 29.35], [1.49, 0.01, 28.5], [4.45, 0.01, 26.88], [1.5, 2.22, 26.88], [1.5, 0.01, 25.23], [2.97, 2.22, 24.41], [0.02, 2.22, 24.41], [4.45, 0.01, 23.58], [1.5, 8.85, 22.11], [4.43, 2.24, 21.95], [4.44, 0.02, 20.11], [0.03, 2.28, 19.65], [2.93, 2.26, 19.64], [1.46, 0.04, 19.15], [1.5, 4.43, 31.67], [4.44, 6.65, 31.78], [4.45, 4.43, 30.14], [0.02, 6.65, 29.35], [2.96, 6.65, 29.35], [1.49, 4.43, 28.5], [4.45, 4.43, 26.88], [1.5, 6.65, 26.88], [1.5, 4.43, 25.23], [2.97, 6.65, 24.41], [0.02, 6.65, 24.41], [4.45, 4.43, 23.58], [1.51, 4.44, 21.86], [4.43, 6.63, 21.93], [4.42, 4.44, 18.83], [0.04, 6.62, 19.62], [2.92, 6.64, 19.61], [1.48, 4.44, 18.65]], "relaxed_positions_A": [[1.48, 1.48, 6.62], [0.0, 0.0, 8.1], [1.48, 1.48, 9.57], [0.0, 0.0, 11.05], [1.48, 1.48, 12.52], [-0.0, 0.0, 14.0], [1.48, 1.46, 15.49], [-0.04, -0.0, 16.96], [1.48, 4.43, 6.62], [0.0, 2.95, 8.1], [1.48, 4.43, 9.57], [0.0, 2.95, 11.05], [1.48, 4.43, 12.54], [0.0, 2.95, 14.01], [1.48, 4.43, 15.53], [-0.0, 2.9, 16.96], [1.48, 7.38, 6.62], [0.0, 5.9, 8.1], [1.48, 7.38, 9.57], [0.0, 5.9, 11.05], [1.48, 7.38, 12.52], [0.0, 5.9, 14.01], [1.48, 7.39, 15.48], [-0.0, 5.95, 16.95], [4.43, 1.48, 6.62], [2.95, 0.0, 8.1], [4.43, 1.48, 9.57], [2.95, 0.0, 11.05], [4.43, 1.48, 12.52], [2.95, 0.0, 14.0], [4.43, 1.47, 15.48], [2.99, -0.0, 16.96], [4.43, 4.43, 6.62], [2.95, 2.95, 8.1], [4.43, 4.43, 9.57], [2.95, 2.95, 11.05], [4.43, 4.43, 12.54], [2.95, 2.95, 14.01], [4.43, 4.43, 15.53], [2.96, 2.9, 16.96], [4.43, 7.38, 6.62], [2.95, 5.9, 8.1], [4.43, 7.38, 9.57], [2.95, 5.9, 11.05], [4.43, 7.37, 12.52], [2.95, 5.9, 14.01], [4.43, 7.38, 15.47], [2.96, 5.95, 16.95], [1.49, 0.02, 31.77], [4.43, 2.23, 31.88], [4.44, 0.02, 30.24], [0.02, 2.23, 29.44], [2.95, 2.23, 29.45], [1.48, 0.02, 28.59], [4.44, 0.02, 26.98], [1.49, 2.23, 26.98], [1.49, 0.02, 25.33], [2.96, 2.23, 24.5], [0.01, 2.23, 24.5], [4.44, 0.02, 23.68], [1.49, 8.87, 22.15], [4.43, 2.23, 22.03], [4.44, 0.03, 20.13], [0.03, 2.28, 19.7], [2.93, 2.27, 19.7], [1.47, 0.04, 19.14], [1.49, 4.44, 31.77], [4.43, 6.66, 31.88], [4.44, 4.44, 30.24], [0.02, 6.66, 29.44], [2.95, 6.66, 29.45], [1.48, 4.44, 28.59], [4.44, 4.44, 26.98], [1.49, 6.65, 26.98], [1.49, 4.44, 25.33], [2.96, 6.66, 24.5], [0.01, 6.66, 24.5], [4.44, 4.44, 23.68], [1.5, 4.45, 21.95], [4.43, 6.65, 22.02], [4.43, 4.45, 18.87], [0.03, 6.63, 19.68], [2.93, 6.64, 19.67], [1.48, 4.44, 18.73]], "largest_force_eV_per_A": 0.038}, "notes_on_the_results": {"warnings": ["The joined cell has rearranged, moving an atom of Ag in SrAg₅ by 1.5 Å, and another search could end elsewhere."]}, "run_times": ["structure search with the learned potential PET-MAD and D3 (84 atoms): 163 s on 16 vCPUs (Intel Xeon).", "r²SCAN+rVV10 relaxation of a slab in our DFT code, 5 runs (36 to 84 atoms): 56 to 951 s each on 16 vCPUs (AMD EPYC, Intel Xeon).", "r²SCAN+rVV10 single point of a slab in our DFT code, 2 runs (84 atoms): 413 to 571 s each on 60 vCPUs (Intel Xeon).", "r²SCAN+rVV10 single point of a slab in our DFT code, 3 runs (36 to 48 atoms): 48 to 96 s each on 16 vCPUs (AMD EPYC)."]}